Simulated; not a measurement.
{"formula": "LiTaO3", "space_group": "R3c", "property": "the gap in a hybrid that is tuned to an exact condition in this crystal", "method": {"name": "an optimally tuned hybrid, starting from the crystal as relaxed in r²SCAN", "program": "Our DFT code; Quantum ESPRESSO 7.5 and the patched development version 8.0dev_s227 for the tuning; Wannier90 4.0.3", "run_in": "an optimally tuned hybrid with spin–orbit coupling", "in_general": "It is a PBE-based variant of Wing et al.'s hybrid (arXiv:2012.03278). Exact exchange has a share 1/ε∞ at long range. At short range it is tuned until removing an electron from a valence Wannier function costs its level's depth. Elements beyond Ni bring spin–orbit coupling. On 16 simple solids' measured cells, ours missed measured gaps by 0.13 eV on average, 0.4 at worst, allowing for omitted zero-point motion. Quantum ESPRESSO gives the energies, Wannier90 the function, pydefect the images' term and our DFT code the bands. Our own scripts find the share and the function's level and spread, and take spin–orbit coupling and off-mesh edges from a simpler hybrid.", "caveats": ["With r²SCAN's permittivity in place of a hybrid's, this version's gaps lay 0.1 eV under the published method's on average in 16 solids, and 0.3 eV under at most."]}, "notes": ["The crystal as relaxed in r²SCAN was calculated, with no atom moved, in a hybrid based on PBE whose share of exact exchange changes smoothly with the distance between electrons, from one value to another, and is half-way at 1.3 Å. That distance, set by a range parameter of 0.2 per bohr, is held fixed. Quantum ESPRESSO and Wannier90 tuned the share, and our DFT code gave the bands.", "The share at short range was tuned on a Wannier function of the topmost isolated valence bands (9 per formula unit), the one whose mean level was highest in a first trial. Its centre is at O, and its spread is 1.07 Å².", "None of the solids behind this hybrid's stated error has an element beyond Ba, so its error here may be larger.", "This is the gap of a rigid lattice. Zero-point motion narrows MgO's by 0.5 eV and LiF's by 1.2 (Miglio et al., arXiv:2011.12765; Engel et al., arXiv:2205.04265)."], "structure": {"cell": {"a": 5.136, "c": 13.8}, "sites": [["Li", "6a", 0, 0, 0], ["Ta", "6a", 0, 0, 0.2168], ["O", "18b", 0.0471, 0.3437, 0.2856]], "relaxed_in": "r²SCAN", "starting_structure": "a measured one from the Crystallography Open Database"}, "values": {"band_gap_by_the_optimally_tuned_hybrid_in_eV": 5.94, "excess_of_the_least_direct_gap_over_the_band_gap_by_the_optimally_tuned_hybrid_in_eV": 0.02, "tuned_share_of_exact_exchange_at_short_range_in_%": 25.7, "spread_of_the_Wannier_function_that_it's_tuned_on_in_Å²": 1.07}, "notes_on_the_results": {"notes": ["At long range the share is 21.6%, the inverse of the electronic permittivity, which by perturbation theory in r²SCAN is 4.62, the mean of the principal values 4.61, 4.61 and 4.64.", "In exact theory, taking an electron out of the highest filled level costs just that level's depth. A solid's bands are too spread out to show whether a hybrid obeys this, so it is asked of the function. In a cell of 60 atoms, with 0.52 eV added for the hole's periodic images, taking the electron out cost 0.03 eV more than the depth at a share of 25%, and 0.14 eV less than the depth at a share of 29%. A straight line through those gives the tuned share, 25.7%. An error of a tenth in the images' term would move that by 1.3 points.", "Band gap in the tuned hybrid, with spin–orbit coupling: 5.94 eV, indirect, from a point near k = (0, 0, 0.5) to a point near k = (0, 0, 0.06). At their nearest, the two edges' k-points lie 0.20 Å⁻¹ apart. The least direct gap is 5.96 eV, at a point near k = (0, 0, 0.06). Without the coupling the band gap is 6.06 eV. Here k is in the reciprocal axes of the conventional cell."]}, "run_times": {"this_calculation": ["Our DFT code, r²SCAN DFPT permittivity and Born charges with their ground state (10 atoms, 108 k-points, further k-points of its own for the field's response): 15 s on 4 vCPUs (AMD EPYC 7R43).", "pydefect, image-charge correction: 2 s on 4 vCPUs (AMD EPYC).", "Our DFT code, PBE-based global hybrid single point with band energies (10 atoms, 4×4×4 k-mesh, bands at 3 k-points): 11 s on 16 vCPUs (AMD EPYC).", "Our DFT code, range-separated hybrid single point (10 atoms, 4×4×4 k-mesh): 8 s on 16 vCPUs (AMD EPYC).", "Our DFT code, PBE-based global hybrid+SOC single point with band energies (10 atoms, 4×4×4 k-mesh, bands at 3 k-points): 50 s on 16 vCPUs (AMD EPYC)."]}}